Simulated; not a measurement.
{"formula": "Ca5Ga6O14", "space_group": "Cmc2_1", "property": "point defect", "of": {"defect": "Mg on Ga's site", "site": ["Ga", "8b", 0.244, 0.097, 0.2687]}, "method": {"name": "r²SCAN supercell at one k-point, searched from several starting structures in PBEsol, relaxed in VASP, given its energies by single points in our DFT code, corrected for its size, and set against HSE06's band edges", "program": "VASP 6.6.1 for the supercells' structures, with our DFT code for their energies, our DFT code for the band edges and the permittivity, and pydefect 0.10.1 for the correction", "known_error": "Twenty-four acceptors' levels were 0.26 eV from measured ones on average, and mostly too deep, and localised holes were up to 0.8 eV too deep; formation energies were 0.5 eV off for Schottky and Frenkel pairs, nearly all in halides, and a like calculation of neutral oxygen vacancies was 0.8 eV off. All those tests but the oxygen vacancies' had VASP's energies for the supercells, and not our DFT code's. The cells weren't relaxed again in our DFT code, which would usually change the energies only slightly. A capture's relaxation and emission peak are more sensitive to that."}, "notes": ["The remaining notes are on the crystal's structure and ground state.", "The gap in r²SCAN is typically 20 to 30% too narrow, by our tests."], "caution": "Some of these results are doubtful; see the notes after them.", "structure": {"cell": {"a": 11.49, "b": 11.269, "c": 10.473}, "sites": [["Ca", "4a", 0, 0.0268, 0], ["Ca", "8b", 0.1427, 0.316, 0.0452], ["Ca", "8b", 0.1586, 0.3999, 0.4974], ["Ga", "4a", 0, 0.1997, 0.3049], ["Ga", "4a", 0, 0.4997, 0.2799], ["Ga", "8b", 0.1437, 0.1453, 0.7371], ["Ga", "8b", 0.244, 0.097, 0.2687], ["O", "4a", 0, 0.1129, 0.6723], ["O", "4a", 0, 0.2005, 0.1314], ["O", "4a", 0, 0.3534, 0.3672], ["O", "4a", 0, 0.4884, 0.1082], ["O", "8b", 0.1253, 0.1245, 0.3794], ["O", "8b", 0.1263, 0.4342, 0.8665], ["O", "8b", 0.1608, 0.1494, 0.9096], ["O", "8b", 0.2138, 0.2781, 0.6626], ["O", "8b", 0.2346, 0.028, 0.654]], "relaxed_in": "r²SCAN", "starting_structure": "a calculated one from the Materials Project"}, "values": {"host_band_gap_eV": 4.91, "stable_charges": null, "transition_levels": [{"charges": "+2/+1", "above_valence_band_eV": null, "below_conduction_band_eV": null}, {"charges": "+1/0", "above_valence_band_eV": null, "below_conduction_band_eV": null}, {"charges": "0/-1", "above_valence_band_eV": 1.5, "below_conduction_band_eV": 3.4, "kind": "hole localised at the defect"}], "formation_energy_with_fermi_level_at_valence_band_top_eV": {"+2": null, "+1": null, "0": 1.86, "-1": 3.37}, "formation_energy_with_fermi_level_in_mid_gap_eV": 0.91, "growth_for_these_energies": {"favours_the_defect": "most", "chemical_potentials_from_elements_at_0_K_eV": {"Mg": -4.85, "Ga": -3.8}, "in_equilibrium_with": ["O₂ gas at 1000 K and 1 bar", "solid CaO from the Materials Project", "solid MgO from the Materials Project"]}, "unpaired_electrons": {"+2": null, "+1": 0, "0": 1, "-1": 0}, "capture_of_a_carrier": {"charge_before": 0, "captures": "electron", "zero_phonon_line_eV": 3.41, "relaxation_energy_eV": 1.22, "mean_phonon_energy_meV": 53, "huang_rhys_factor": 22.9, "classical_barrier_to_nonradiative_capture_eV": 0.98, "emission_peak_if_radiative_eV": 2.19, "emission_width_at_300_K_eV": 0.68}}, "ground_state": {"method": "r²SCAN", "program": "our DFT code", "energy_above_hull_meV_per_atom": 2, "magnetic_order": "none"}, "notes_on_the_results": {"notes": ["Charges from +3 to −1 were calculated, in a supercell of 100 atoms whose images lie 11.3 Å apart. There, at one mean-value k-point, away from Γ, VASP relaxed 16 defect structures with PBEsol, and then, with r²SCAN, the best at each charge that the defect held. A relaxation stops, often at its first step in the second functional, once it is predicted to gain under 4 meV more in the first or 8 meV in the second, and that gain is counted. One that runs out of steps may have up to 50 meV left. The size correction (after Kumagai and Oba) uses a static permittivity of 7.8 to 11.8 by axis. Of three sites it is on the one that is lowest at a charge of −1, by 0.03 and 0.17 eV in PBEsol. Its other charges were started only there, and on another site its levels may differ. Of the four sites that Ga has, only three were calculated.", "Aligned by the mean electrostatic potential, HSE06's valence-band top lies 0.76 eV below r²SCAN's, and its conduction-band bottom 0.34 eV above r²SCAN's, whose gap is 3.81 eV with the supercell's settings. Unless it is said below, a deep level stays put while those edges move, so its depth changes by that edge's shift.", "The formation energies and levels are from single points in our DFT code with r²SCAN, at the same k-point, on the structures that VASP relaxed: the perfect cell's and the defect's at charges of +3, +2, +1, 0 and −1, and also as the trapped hole distorts it. The elements' energies are our DFT code's too, as the chemical potentials are. The structures, the spins, the orbitals that decide which states count and the relaxation that follows a capture are VASP's. So are r²SCAN's own gap and band edges above, and the energy by which the perfect crystal traps a carrier, which therefore compares only roughly with the energies here.", "At the level (0/−1) the hole is localised on a single O (one with 2 Ca, 1 Ga and 1 Mg neighbours). Its energy is taken from the orbital that it empties, in the distorted cell with that orbital filled, since r²SCAN would spread it out, and moves with the valence-band top from r²SCAN to HSE06.", "At a charge of −1, it has 4 O at 1.91 to 1.95 Å, where Ga had 4 O at 1.82 to 1.86 Å. At a charge of +2, with one unpaired electron and 88% of the atoms' spin on three O, it has 4 O at 1.88 to 2.02 Å, where Ga had 4 O at 1.82 to 1.86 Å (of which 1 O is now 2.49 Å away), and lies 0.9 Å off the site, and one O atom has moved 1.8 Å off its site. At a charge of 0 the defect has the localised hole. 80% of its orbital is on one O, with 7% on another O nearby. The first O's bond to Ga, of 1.86 Å, lengthens by 0.10 Å, its bond to Mg, of 1.95 Å, lengthens by 0.07 Å, and its 2 bonds to Ca, of 2.41 Å, lengthen by between 0.16 and 0.20 Å.", "These energies put the crystal 2 meV per atom above its competing phases of other formulas, which is within the functional's error, so it is taken as level with them, which narrows the chemical potentials' range or fixes them.", "At a charge of 0 the defect can capture an electron from the conduction-band bottom, which frees 3.41 eV. The atoms then move, by 2.7 amu^½ Å in mass-weighted distance, and give 1.22 eV to phonons, so the emission peaks at 2.19 eV. Of that relaxation, 0.38 eV is the correction for the cell's size, mostly for the ions' polarisation beyond it. The motion and its forces are only those within the cell. By the forces that set off that motion, the phonons' mean energy is 53 meV, and so the Huang–Rhys factor is 23. That makes the band 0.60 eV wide at half its height in the cold, and 0.68 eV at 300 K. The two states' parabolas cross 0.98 eV up, which is the classical barrier to capture without light. Any error in HSE06's gap passes into these energies. Stiff modes rule the phonons' mean energy, so the Huang–Rhys factor is a lower bound. In our tests in GaN, this method's emission peaks were 0.15 to 0.9 eV too low.", "The closed shell at a charge of +1 came out unstable beside a stable open one, from whose structure it wasn't started. So a lower form or spin of it may have been missed, and its energy and levels aren't settled. By this method a hole also traps itself in the perfect crystal, by 1.09 eV, so no more than the rest of its depth binds it to the defect.", "These numbers aren't settled, and are only for information. With the Fermi level at the valence-band top, the formation energy came out at 2.52 eV at a charge of +1.", "O₂ is taken as no richer than at 1000 K and 1 bar, and all else is at 0 K. With the Fermi level less than 1.54 eV below the conduction-band bottom its energy is below zero, so it would form until it had pushed the Fermi level back.", "Its structure at a charge of +1 isn't described here, and may differ by bonds that are broken or made. Only the nearest neighbours are listed, so longer bonds may be left out. HSE06 often makes so wide a gap too narrow, by a few tenths of an eV or, in the widest, by over 2 eV, so levels may lie further from one edge or both than is given, and one just inside the true gap may be missed. The edges' error also passes into the formation energies of charged states, and of those with a shallow or localised carrier.", "With two or more holes, this defect may have a lower structure than the search found, since two O atoms can then bond, and not every pair was tried. So the values that this is likeliest to change aren't given, and the others are for the structures that were found."]}, "run_times": {"this_property": ["Our DFT code, r²SCAN single point, 8 runs: from 30 s (50 atoms, 16 k-points) to 3.1 min (100 atoms, 1 k-point, spin-polarised, charged cell) on 4 vCPUs, summing to 10 min.", "Our DFT code, HSE06 single point with band energies (50 atoms, 8 k-points, bands at 1 k-point): 5.7 min on 16 vCPUs (AMD EPYC).", "Our DFT code, r²SCAN single point with band energies (50 atoms, 32 k-points, bands at 4 k-points): 14 s on 16 vCPUs (AMD EPYC).", "Our DFT code, r²SCAN single point with band energies (50 atoms, 32 k-points, bands at 12 k-points): 2.0 min on 4 vCPUs (Intel Xeon).", "Our DFT code, r²SCAN DFPT Γ-point phonons, permittivity and Born charges with their ground state (50 atoms, 16 k-points, further k-points of its own for the field's response): 5.0 min on 16 vCPUs (AMD EPYC).", "pydefect, finite-size charge corrections, 24 runs: 2 to 3 s each on 4 vCPUs, summing to 58 s.", "Its runs, timed or not, include those on the perfect crystal, and any on an element, but not those behind its hull of competing phases."]}}